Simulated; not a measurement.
{"formula": "BaZr(PO4)2", "space_group": "C2/m", "property": "refractive index and optical absorption", "method": {"name": "r²SCAN by independent particles, moved to HSE06's gap, without excitons, local fields, phonons or spin–orbit coupling", "program": "dft", "known_error": "In our tests on 54 crystals with direct gaps over 1.2 eV, it missed the refractive index measured below the gap by 3% on average, while Abbe numbers were about a quarter too high, and absorption near the edge was often only half the measured."}, "notes": ["The onsets share the error of HSE06's gap. In our tests on 19 crystals other than halides to which it gave over 6 eV, HSE06 missed the measured gap, mostly an edge of absorption, by 0.65 eV on average, and was usually too narrow.", "Coordinates of k are in the reciprocal axes of the conventional cell.", "The remaining notes are on the crystal's structure and ground state.", "The gap in r²SCAN is typically 20 to 30% too narrow, by our tests."], "values": {"refractive_index_at_long_wavelengths": 1.68, "electronic_permittivity": 2.81, "refractive_index_at_589_nm": 1.69, "refractive_index_at_589_nm_by_polarisation": {"along b": 1.67, "at 36° from a": 1.69, "at 40° from c": 1.72}, "birefringence_at_long_wavelengths": 0.042, "birefringence_at_589_nm": 0.045, "abbe_number": 54, "onset_of_direct_absorption_at_1_per_μm_eV": 6.24, "onset_above_band_gap_eV": 0.08, "onset_of_direct_absorption_at_10_per_μm_eV": 6.61, "direct_absorption_at_589_nm_per_μm": 0, "efficiency_of_an_ideal_solar_cell_0.5_μm_thick_by_direct_absorption_percent": 0.0}, "structure": {"cell": {"a": 8.565, "b": 5.334, "c": 7.911, "beta": 93.41}, "sites": [["Ba", "2a", 0, 0, 0], ["Zr", "2c", 0, 0, 0.5], ["P", "4i", 0.3638, 0, 0.7209], ["O", "4i", 0.2287, 0, 0.5846], ["O", "4i", 0.3124, 0, 0.9002], ["O", "8j", 0.0351, 0.2645, 0.3093]], "relaxed_in": "r²SCAN", "starting_structure": "a calculated one from the Materials Project"}, "ground_state": {"method": "r²SCAN", "program": "dft", "energy_above_hull_meV_per_atom": 0, "magnetic_order": "none"}, "notes_on_the_results": {"notes": ["Every transition is moved up by 1.20 eV, which makes the least direct gap 6.20 eV, as in HSE06. The band gap in HSE06 is 6.17 eV, and without phonons nothing is absorbed between the two.", "The transition across r²SCAN's least direct gap, at the zone-boundary point k = (1, 0, 0), is forbidden or nearly so: its Kane energy 2|p|²/m is under 0.01 eV. The first transition at that point whose mean Kane energy is 1 eV or more lies 1.41 eV higher.", "Some polarisation reaches 1 per μm at 6.22 eV, and at 6.44 eV all of them do, a spread of 0.22 eV.", "Up to 13 eV, the mean ε₂, smoothed, has peaks of 3.0 at 7.1 eV, 2.3 at 9.3 eV, 3.1 at 10.9 eV and 2.9 at 12.4 eV."]}, "run_times": {"this_property": ["HSE06 single point with band energies (12 atoms, 30 k-points, bands at 3 k-points): 57 s on 16 vCPUs (AMD EPYC).", "r²SCAN single point with independent-particle optics, 2 runs (12 atoms, 96 k-points): 23 s (1 k-point for the optics, 34 empty bands) and 6.9 min (49 empty bands) on 4 vCPUs (AMD EPYC).", "Together these used 44 vCPU-minutes."]}}